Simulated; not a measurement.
{"formula": "Rb3NpF6", "space_group": "C2", "property": "magnetic ground state among collinear orders", "method": {"name": "r²SCAN", "program": "dft", "known_error": "On compounds of Ce, Yb and the actinides in our tests, it told rightly whether a magnet has a net moment or is an antiferromagnet in 29 of 41, and gave moments to 30 of 43 that have no magnetic order."}, "notes": ["The moments are spins alone, and a site's is that within a sphere whose radius is about 0.4 of its atom's shortest bond.", "The values with spin–orbit coupling rest on a further run, with no atom moved and the spins started along c. All the others leave it out. A small change in an actinide's spin doesn't show that the coupling matters little.", "A partly filled 5f shell has several states in r²SCAN, and a calculation can end in one that is up to 0.1 eV per atom above the lowest, with another gap and another ranking of the magnetic orders.", "The moments on neptunium are the spins alone, without the orbital moment, which opposes the spin and is usually as large or larger. The real moments on neptunium, and their order, may be quite different, or they may vanish.", "r²SCAN puts the filled 5f levels of neptunium too high and the empty ones too low, so the real gap may be much wider than r²SCAN's, as it was by 1.5 to 2 eV in our tests of three dioxides.", "With spin–orbit coupling a gap in r²SCAN is usually too narrow, so it needn't be nearer the real one than the gap without."], "caution": "Some of these results are doubtful; see the notes after them.", "structure": {"cell": {"a": 11.793, "b": 6.805, "c": 6.842, "beta": 126.22}, "sites": [["Rb", "2a", 0, 0, 0], ["Rb", "4c", 0.2522, 0.9775, 0.7269], ["Np", "2b", 0, 0.5052, 0.5], ["F", "4c", 0.0723, 0.2614, 0.3631], ["F", "4c", 0.0773, 0.7165, 0.3362], ["F", "4c", 0.2206, 0.5775, 0.8471]], "relaxed_in": "r²SCAN", "starting_structure": "a calculated one from the Alexandria database"}, "values": {"magnetic_order": "ferromagnetic", "kind_of_order_is_decided_in_this_method": false, "net_moment_μB_per_formula_unit": 4.0, "magnetisation_T": 0.21, "site_moments_μB": {"Np": 3.4}, "with_spin_orbit": {"sizes_of_spin_moments_μB": {"Np": 3.27}, "net_spin_moment_μB_per_formula_unit": 3.88}, "without_it_on_the_same_k_points": {"sizes_of_spin_moments_μB": {"Np": 3.4}, "net_spin_moment_μB_per_formula_unit": 4.0}, "list_of_orders": [{"order": "parallel spins", "energy_meV_per_magnetic_atom": 0}, {"order": "spins opposed in all of the Np–Np pairs at 6.74 Å, none at 6.81 Å and all at 6.84 Å", "energy_meV_per_magnetic_atom": 0.0}, {"order": "spins opposed in all of the Np–Np pairs at 6.74 Å, 2/3 at 6.81 Å and none at 6.84 Å", "energy_meV_per_magnetic_atom": 0.1}, {"order": "spins opposed in half of the Np–Np pairs at 6.74 Å, 2/3 at 6.81 Å and none at 6.84 Å", "energy_meV_per_magnetic_atom": 0.1}]}, "ground_state": {"method": "r²SCAN", "program": "dft", "energy_above_hull_meV_per_atom": 53}, "notes_on_the_results": {"notes": ["By their coarse meshes of k-points, the list's energies can be several meV off.", "The lowest orders that were compared lie within 1 meV per magnetic atom of each other, so in this method the crystal would order only below about 10 K, if at all, unless other pairs of spins couple more strongly.", "The magnetic order is undecided, since the lowest states are too close to rank with confidence. One of them has opposed spins and no net moment, and the values are for another.", "This is the lowest state found from six collinear starts. The list's distances and energies, per Np, are from rougher runs with fewer k-points, on the structure relaxed from parallel spins. With the full k-points, and relaxed only where that promised a gain, the best other state lies within 0.1 meV per Np of it. The list leaves out further states, from +0.3 up."]}}